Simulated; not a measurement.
{"formula": "C22H26N4O2S2", "space_group": "P-1", "property": "spin–orbit splittings at the band edges", "method": {"name": "r²SCAN with spin–orbit coupling", "program": "dft", "known_error": "In our tests on 11 semiconductors with no atom heavier than tellurium, r²SCAN's split-off energies were typically 5% under the measured ones (in Carrier and Wei, arXiv:cond-mat/0403409), while its gaps are usually too narrow, and its spin splittings have had only one test against measurement (Sakano et al., arXiv:1205.3005)."}, "notes": ["The bands, and so the gap, were made self-consistent with spin–orbit coupling, with no atom moved.", "The crystal has an inversion, which with time reversal keeps every level twofold, so no band's spins are split.", "Coordinates of k are in the reciprocal axes of the conventional cell.", "The remaining notes are on the crystal's structure and ground state.", "In a crystal of molecules, the gap in r²SCAN+rVV10 was typically 35 to 45% narrower than by G₀W₀ in our tests."], "structure": {"cell": {"a": 4.685, "b": 9.956, "c": 11.182, "alpha": 96.64, "beta": 95.59, "gamma": 88.99}, "sites": [["C", "2i", 0.0312, 0.2198, 0.3772], ["C", "2i", 0.0323, 0.8106, 0.1061], ["C", "2i", 0.0614, 0.4294, 0.9855], ["C", "2i", 0.057, 0.5251, 0.6996], ["C", "2i", 0.1629, 0.4538, 0.3892], ["C", "2i", 0.1633, 0.6714, 0.0748], ["C", "2i", 0.1828, 0.7607, 0.7152], ["C", "2i", 0.2062, 0.3267, 0.4278], ["C", "2i", 0.2264, 0.6324, 0.7532], ["C", "2i", 0.3546, 0.9323, 0.2681], ["C", "2i", 0.3687, 0.8718, 0.776], ["H", "2i", 0.0667, 0.1211, 0.4083], ["H", "2i", 0.0807, 0.1545, 0.9749], ["H", "2i", 0.1207, 0.1933, 0.8265], ["H", "2i", 0.0958, 0.4241, 0.7252], ["H", "2i", 0.1587, 0.393, 0.0691], ["H", "2i", 0.2356, 0.4342, 0.9275], ["H", "2i", 0.2683, 0.636, 0.1574], ["H", "2i", 0.2956, 0.5382, 0.4299], ["H", "2i", 0.3292, 0.6816, 0.0143], ["H", "2i", 0.3317, 0.9681, 0.0952], ["H", "2i", 0.3731, 0.3091, 0.4985], ["H", "2i", 0.3758, 0.9498, 0.6132], ["H", "2i", 0.3983, 0.618, 0.8227], ["O", "2i", 0.455, 0.8773, 0.8841], ["N", "2i", 0.2476, 0.9112, 0.1532], ["N", "2i", 0.4418, 0.9659, 0.7032], ["S", "2i", 0.2526, 0.8494, 0.3794]], "relaxed_in": "r²SCAN+rVV10", "starting_structure": "a measured one from the Crystallography Open Database"}, "values": {"r²SCAN_gap_without_the_coupling_eV": 2.79, "r²SCAN_gap_with_the_coupling_eV": 2.79, "valence_top_at": "Γ", "conduction_bottom_at": "near k = (0.04, −0.25, 0.04)", "valence_spin_splitting_meV": 0, "valence_spin_splitting_coefficient_α_eV_Å": 0, "conduction_spin_splitting_meV": 0, "conduction_spin_splitting_coefficient_α_eV_Å": 0}, "ground_state": {"method": "r²SCAN+rVV10", "program": "dft", "energy_above_hull_meV_per_atom": 147, "magnetic_order": "none"}, "notes_on_the_results": {"notes": ["Without the coupling, neither edge is a threefold level that lies clear of the other bands, so no split-off energy is given.", "The remaining notes are on the crystal's structure and ground state.", "Its volume ends 6% smaller than in the measured structure from which it began. The calculation leaves out thermal and zero-point expansion."]}, "run_times": {"this_property": ["r²SCAN single point, 2 runs (56 atoms): 5 s (20 k-points) and 14 s (84 k-points) on 16 vCPUs (AMD EPYC).", "r²SCAN single point with band energies, 3 runs (56 atoms, 20 k-points): from 6 s (bands at 15 k-points) to 37 s (bands at 104 k-points) on 16 vCPUs, summing to 60 s.", "r²SCAN+SOC single point with band energies (56 atoms, 20 k-points, with a search for the band edges over many further k-points): 18 s on 16 vCPUs (AMD EPYC).", "Together these used 26 vCPU-minutes."]}}